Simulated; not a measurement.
{"material": "amorphous Y₂Zr₂O₇ on Si₃Ge", "family": "amorphous insulators on silicon, germanium and other cubic channels", "design": {"channel": "Si3Ge", "host": "Zr", "guest": "Y", "share": 0.5, "nitrogen": 0}, "what": "one periodic stack of amorphous Y₂Zr₂O₇ and Si₃Ge(001), with two interfaces", "formula": "Y20Zr20Ge24O86Si64", "method": "A stack is periodic, with two abrupt interfaces on Si₃Ge(001), and has no native oxide, interlayer, hydrogen or fixed charge. The insulator has just enough extra anions to take the electrons of the faces' cut bonds. The channel is an unstrained, ordered cell of eight atoms, and not a random alloy. The insulator was melted and quenched between the faces by the learned potential PET-MAD, with every mass set to 25 u, under restraints that keep the channel whole, its back bonds free of anions, the anions apart and the film unpolarised. Then r²SCAN relaxed it for up to about eight steps at one k-point, with the channel's inner planes held, and lined up the two sides by the potentials at their atoms. The insulator's edges are medians over 6 cells of the glass alone, which PET-MAD quenched and r²SCAN relaxed. They are from PBE0 with 1/ε∞ of exact exchange, in one snapshot of PET-MAD's zero-point and 300 K vibrations. The channel's edges are HSE06's at r²SCAN's lattice, with the valence edge raised as spin–orbit coupling raises r²SCAN's. The code is our DFT code, but for the channel's lattice and spin–orbit shift and the glass's ε∞, which are VASP's.", "check_against_measurements": {"summary": "This method failed its check, against internal photoemission from one group on 12 channels and photoemission from seven groups on silicon. Between channels, a change in the insulator's conduction edge over the channel's valence edge was 0.68 eV off (root mean square), where 0.5 was allowed and predicting no change gives 0.70. A change of insulator was 0.69 eV off for electrons, against 0.64, and 0.87 for holes, against 0.92. Without silica, both were about twice as far off as predicting no change. Against internal photoemission, the conduction edges of insulators other than silica lay 0.5 eV too low on silicon, on average, and 0.5 eV too high on germanium. Barriers for holes were 0.7 eV too high on average, and Al₂O₃'s and HfO₂'s on silicon 0.9 to 2.3 eV too high. Nine of the alloy channels weren't compared, SiGe among them. The channel's gap, which the barrier for electrons subtracts, is unchecked, as are the density, the permittivity and the bonds.", "properties": {}}, "caveats": ["The potential feels no long-range field, and it sets where the ions near the interface end up, and so the interface's dipole. Melting eight pairs again in r²SCAN moved their mean barriers by up to 0.7 eV, and the standard errors leave that out.", "A stack has a gap if r²SCAN gives it over 0.3 eV at its one k-point. The others are averaged in, and the mean is unsound if they are the majority.", "By our own rule, a cell is partly crystallised if its cations' strongest Bragg peak is over half a perfect crystal's. Glassy ones have 0.15 to 0.4 of it, and some lie between.", "The hybrid's gaps of these glasses can miss those of real films by about 2 eV either way. Silica's is 9.9 eV against a measured 8.9 (Afanas'ev and Stesmans, 2000)."], "against_photoemission": "This very pair wasn't compared. In the check's Y₂O₃ on Si, the insulator's conduction edge over the channel's valence edge is 0.13 eV below the median of 2 series of measurements (whose values span 0.4 eV), and the barrier for holes is 0.14 eV below the median of 2 series of measurements (whose values span 0.8 eV). In the check's ZrO₂ on Si, the insulator's conduction edge over the channel's valence edge is 0.57 eV below the median of 3 series of measurements (whose values span 1.0 eV), and the barrier for holes is 0.30 eV above the median of 3 series of measurements (whose values span 0.6 eV). This design may miss by another amount.", "this_stack": {"electron_barrier_ev": 1.652, "hole_barrier_ev": 3.16, "r2scan_gap_at_one_k_point_ev": 1.068}, "mean_of_all_stacks": {"electron_barrier_ev": 1.617, "hole_barrier_ev": 3.195, "percent_with_a_gap": 90.0}, "partly_crystallised": false, "strongest_bragg_peak_of_the_cations": 0.284, "mean_atom_of_the_channel_faces": {"bonds_to_insulator_anions": 2.0, "bonds_to_insulator_cations": 0.0, "bonds_along_the_face": 0.0, "share_with_under_four_bonds": 0.0}, "largest_force_left_ev_angstrom": 0.09, "quench_ps": 13.8, "structure_from_learned_potential": {"lattice_angstrom": [[10.99, 0.0, 0.0], [0.0, 10.99, 0.0], [0.0, 0.0, 30.86]], "sites_fractional": [["Si", 0.9551, 0.0016, 0.4551], ["Si", 0.271, 0.2813, 0.4466], ["Si", 0.0164, 0.522, 0.4448], ["Si", 0.217, 0.7297, 0.4496], ["Si", 0.5266, 0.0279, 0.4408], ["Si", 0.722, 0.236, 0.449], ["Si", 0.4862, 0.4783, 0.4477], ["Si", 0.7887, 0.7642, 0.4442], ["Ge", 0.1258, 0.379, 0.4013], ["Si", 0.3782, 0.1363, 0.4017], ["Ge", 0.1104, 0.8837, 0.4089], ["Si", 0.3737, 0.6289, 0.4064], ["Ge", 0.6172, 0.3703, 0.4006], ["Si", 0.8668, 0.1324, 0.4032], ["Ge", 0.6318, 0.8708, 0.4025], ["Si", 0.8888, 0.631, 0.3977], ["Si", 0.9992, 0.2495, 0.3579], ["Ge", 0.2476, 0.0017, 0.36], ["Si", 0.0064, 0.7585, 0.3554], ["Ge", 0.2547, 0.5054, 0.3566], ["Si", 0.4983, 0.2496, 0.3541], ["Ge", 0.7524, 0.0018, 0.3559], ["Si", 0.4989, 0.7481, 0.3586], ["Ge", 0.7507, 0.5016, 0.3574], ["Si", 0.1236, 0.1264, 0.3116], ["Si", 0.3764, 0.3736, 0.3116], ["Si", 0.1236, 0.6264, 0.3116], ["Si", 0.3764, 0.8736, 0.3116], ["Si", 0.6236, 0.1264, 0.3116], ["Si", 0.8764, 0.3736, 0.3116], ["Si", 0.6236, 0.6264, 0.3116], ["Si", 0.8764, 0.8736, 0.3116], ["Si", 0.9986, 0.0014, 0.2681], ["Si", 0.2514, 0.2486, 0.2681], ["Si", 0.9986, 0.5014, 0.2681], ["Si", 0.2514, 0.7486, 0.2681], ["Si", 0.4986, 0.0014, 0.2681], ["Si", 0.7514, 0.2486, 0.2681], ["Si", 0.4986, 0.5014, 0.2681], ["Si", 0.7514, 0.7486, 0.2681], ["Ge", 0.1236, 0.3736, 0.2236], ["Si", 0.3764, 0.1264, 0.2236], ["Ge", 0.1236, 0.8736, 0.2236], ["Si", 0.3764, 0.6264, 0.2236], ["Ge", 0.6236, 0.3736, 0.2236], ["Si", 0.8764, 0.1264, 0.2236], ["Ge", 0.6236, 0.8736, 0.2236], ["Si", 0.8764, 0.6264, 0.2236], ["Si", 0.9986, 0.2486, 0.1781], ["Ge", 0.2514, 0.0014, 0.1781], ["Si", 0.9986, 0.7486, 0.1781], ["Ge", 0.2514, 0.5014, 0.1781], ["Si", 0.4986, 0.2486, 0.1781], ["Ge", 0.7514, 0.0014, 0.1781], ["Si", 0.4986, 0.7486, 0.1781], ["Ge", 0.7514, 0.5014, 0.1781], ["Si", 0.1236, 0.1264, 0.1336], ["Si", 0.3764, 0.3736, 0.1336], ["Si", 0.1236, 0.6264, 0.1336], ["Si", 0.3764, 0.8736, 0.1336], ["Si", 0.6236, 0.1264, 0.1336], ["Si", 0.8764, 0.3736, 0.1336], ["Si", 0.6236, 0.6264, 0.1336], ["Si", 0.8764, 0.8736, 0.1336], ["Si", 0.0026, 0.9995, 0.088], ["Si", 0.2551, 0.2454, 0.0911], ["Si", 0.9977, 0.5001, 0.0884], ["Si", 0.2509, 0.751, 0.0882], ["Si", 0.4991, 0.9985, 0.0873], ["Si", 0.7532, 0.2465, 0.0903], ["Si", 0.4968, 0.5045, 0.0911], ["Si", 0.7521, 0.7439, 0.0918], ["Ge", 0.1289, 0.3683, 0.0475], ["Si", 0.3694, 0.1229, 0.0428], ["Ge", 0.1214, 0.8658, 0.0401], ["Si", 0.3819, 0.6318, 0.0447], ["Ge", 0.6156, 0.3672, 0.0501], ["Si", 0.8858, 0.1345, 0.0444], ["Ge", 0.6223, 0.8551, 0.0457], ["Si", 0.8636, 0.6188, 0.0442], ["Si", 0.0366, 0.232, 0.9985], ["Ge", 0.238, 0.0098, 0.992], ["Si", 0.9596, 0.7635, 0.0008], ["Ge", 0.2565, 0.4993, 0.002], ["Si", 0.4674, 0.2786, 0.0044], ["Ge", 0.7649, 0.9847, 0.0071], ["Si", 0.5308, 0.709, 0.9955], ["Ge", 0.7297, 0.484, 0.9977], ["O", 0.2591, 0.7174, 0.8835], ["Zr", 0.5234, 0.5821, 0.5872], ["O", 0.1129, 0.1157, 0.979], ["O", 0.7099, 0.0318, 0.955], ["O", 0.868, 0.1708, 0.9062], ["Zr", 0.496, 0.8496, 0.7958], ["O", 0.0055, 0.3273, 0.9617], ["Y", 0.9145, 0.9726, 0.9099], ["O", 0.9162, 0.2087, 0.5963], ["O", 0.0192, 0.2872, 0.6869], ["Y", 0.7297, 0.327, 0.6101], ["O", 0.0858, 0.5084, 0.874], ["O", 0.1886, 0.8741, 0.8157], ["O", 0.8418, 0.4566, 0.6494], ["Y", 0.853, 0.6398, 0.6194], ["Y", 0.0319, 0.3868, 0.6241], ["Zr", 0.5833, 0.1925, 0.8268], ["O", 0.5027, 0.7929, 0.9551], ["O", 0.9437, 0.4623, 0.4849], ["Y", 0.8735, 0.4864, 0.7172], ["O", 0.9611, 0.7035, 0.857], ["O", 0.1052, 0.9384, 0.742], ["O", 0.4127, 0.2081, 0.594], ["Zr", 0.7164, 0.7159, 0.7406], ["O", 0.2586, 0.7896, 0.4949], ["O", 0.3742, 0.4734, 0.5935], ["Y", 0.663, 0.5058, 0.8248], ["Zr", 0.0898, 0.1409, 0.7082], ["Y", 0.2287, 0.4737, 0.7383], ["O", 0.38, 0.7091, 0.7936], ["Zr", 0.3981, 0.8611, 0.5281], ["O", 0.3791, 0.3894, 0.9846], ["O", 0.6899, 0.1197, 0.6103], ["O", 0.1588, 0.6234, 0.7886], ["Y", 0.2477, 0.0069, 0.6304], ["O", 0.2664, 0.1517, 0.6803], ["O", 0.5777, 0.1765, 0.725], ["O", 0.7682, 0.303, 0.4932], ["O", 0.5749, 0.3608, 0.7935], ["O", 0.4587, 0.7002, 0.5471], ["O", 0.8553, 0.8763, 0.5946], ["O", 0.6724, 0.5372, 0.7405], ["O", 0.9808, 0.6772, 0.9598], ["O", 0.8316, 0.6976, 0.6885], ["O", 0.858, 0.8857, 0.4695], ["O", 0.6551, 0.7417, 0.8074], ["Zr", 0.0035, 0.5581, 0.8158], ["Zr", 0.2555, 0.2593, 0.8364], ["Y", 0.9657, 0.3459, 0.8951], ["O", 0.7603, 0.8624, 0.8825], ["O", 0.4396, 0.8939, 0.8575], ["O", 0.6265, 0.1243, 0.462], ["Zr", 0.2552, 0.9079, 0.8819], ["O", 0.6308, 0.3298, 0.8768], ["Y", 0.9836, 0.2768, 0.5238], ["O", 0.825, 0.8726, 0.7594], ["O", 0.0373, 0.5939, 0.615], ["O", 0.9751, 0.0846, 0.4973], ["O", 0.8656, 0.4293, 0.5638], ["O", 0.2654, 0.4096, 0.8015], ["O", 0.7879, 0.3207, 0.7382], ["O", 0.8623, 0.6402, 0.7823], ["Y", 0.7403, 0.8313, 0.5396], ["Zr", 0.2213, 0.7802, 0.7568], ["O", 0.3268, 0.6661, 0.7103], ["O", 0.5222, 0.6809, 0.6426], ["Zr", 0.8389, 0.811, 0.8263], ["O", 0.6229, 0.4321, 0.5646], ["O", 0.3993, 0.3596, 0.7218], ["O", 0.5825, 0.0173, 0.7907], ["O", 0.0508, 0.0167, 0.654], ["Y", 0.3758, 0.3389, 0.6509], ["O", 0.0147, 0.4305, 0.7637], ["Zr", 0.4378, 0.7988, 0.6811], ["O", 0.4599, 0.9791, 0.6523], ["Zr", 0.6971, 0.2124, 0.9243], ["O", 0.8818, 0.8833, 0.982], ["O", 0.7613, 0.1787, 0.8081], ["O", 0.4572, 0.9564, 0.4787], ["Zr", 0.5893, 0.3595, 0.7255], ["O", 0.8604, 0.4269, 0.8359], ["O", 0.9417, 0.9635, 0.8369], ["Y", 0.7404, 0.0687, 0.7458], ["O", 0.7519, 0.3943, 0.9498], ["O", 0.5749, 0.8174, 0.727], ["O", 0.1388, 0.323, 0.5696], ["O", 0.2054, 0.4477, 0.6663], ["O", 0.6035, 0.5851, 0.9781], ["O", 0.5981, 0.1021, 0.8842], ["Zr", 0.907, 0.2793, 0.7909], ["O", 0.0882, 0.8659, 0.9108], ["Y", 0.4898, 0.4258, 0.9177], ["Zr", 0.8674, 0.0455, 0.6219], ["O", 0.7135, 0.6496, 0.5686], ["O", 0.5797, 0.5124, 0.4856], ["O", 0.2033, 0.245, 0.4913], ["O", 0.5395, 0.245, 0.9601], ["O", 0.2004, 0.0764, 0.8568], ["O", 0.307, 0.9775, 0.9418], ["O", 0.0922, 0.71, 0.7078], ["O", 0.5773, 0.9273, 0.5559], ["Y", 0.9598, 0.861, 0.7031], ["O", 0.2772, 0.8233, 0.6454], ["O", 0.0494, 0.2529, 0.8358], ["O", 0.3419, 0.9841, 0.5698], ["O", 0.8229, 0.0125, 0.6823], ["O", 0.3655, 0.9096, 0.7436], ["O", 0.4039, 0.1781, 0.8104], ["Zr", 0.1009, 0.6686, 0.9109], ["O", 0.3776, 0.3814, 0.4682], ["O", 0.5774, 0.3743, 0.6582], ["O", 0.1213, 0.6187, 0.4615], ["O", 0.5116, 0.5548, 0.8658], ["O", 0.1942, 0.1606, 0.7662], ["O", 0.763, 0.6841, 0.488], ["Y", 0.3175, 0.3289, 0.545], ["Zr", 0.5206, 0.0549, 0.5985], ["Y", 0.389, 0.1167, 0.7415], ["O", 0.2116, 0.5685, 0.9539], ["Y", 0.3236, 0.5701, 0.8411], ["O", 0.9561, 0.1211, 0.7587], ["Zr", 0.0912, 0.0286, 0.8041], ["Y", 0.5804, 0.9148, 0.908], ["O", 0.3343, 0.3586, 0.8825], ["Zr", 0.7505, 0.4948, 0.5181], ["Y", 0.195, 0.6446, 0.6509]]}, "structure_after_r2scan": {"lattice_angstrom": [[10.99, 0.0, 0.0], [0.0, 10.99, 0.0], [0.0, 0.0, 30.86]], "sites_fractional": [["Si", 0.9556, 0.9995, 0.4535], ["Si", 0.2702, 0.2811, 0.4455], ["Si", 0.015, 0.5224, 0.4438], ["Si", 0.2172, 0.7269, 0.4487], ["Si", 0.5257, 0.028, 0.4401], ["Si", 0.7222, 0.2347, 0.4473], ["Si", 0.4862, 0.4769, 0.4468], ["Si", 0.7868, 0.7636, 0.4431], ["Ge", 0.1242, 0.3784, 0.4009], ["Si", 0.3775, 0.136, 0.4014], ["Ge", 0.1116, 0.8825, 0.409], ["Si", 0.3742, 0.6287, 0.4066], ["Ge", 0.6169, 0.3705, 0.3999], ["Si", 0.8676, 0.1314, 0.4028], ["Ge", 0.6292, 0.8703, 0.4024], ["Si", 0.8873, 0.6314, 0.397], ["Si", 0.9987, 0.2486, 0.3572], ["Ge", 0.2477, 0.0012, 0.3594], ["Si", 0.0065, 0.7586, 0.355], ["Ge", 0.255, 0.5053, 0.3564], ["Si", 0.498, 0.249, 0.3536], ["Ge", 0.7522, 0.0011, 0.3557], ["Si", 0.4979, 0.7474, 0.3581], ["Ge", 0.7505, 0.5016, 0.3567], ["Si", 0.1236, 0.1264, 0.3116], ["Si", 0.3764, 0.3736, 0.3116], ["Si", 0.1236, 0.6264, 0.3116], ["Si", 0.3764, 0.8736, 0.3116], ["Si", 0.6236, 0.1264, 0.3116], ["Si", 0.8764, 0.3736, 0.3116], ["Si", 0.6236, 0.6264, 0.3116], ["Si", 0.8764, 0.8736, 0.3116], ["Si", 0.9986, 0.0014, 0.2681], ["Si", 0.2514, 0.2486, 0.2681], ["Si", 0.9986, 0.5014, 0.2681], ["Si", 0.2514, 0.7486, 0.2681], ["Si", 0.4986, 0.0014, 0.2681], ["Si", 0.7514, 0.2486, 0.2681], ["Si", 0.4986, 0.5014, 0.2681], ["Si", 0.7514, 0.7486, 0.2681], ["Ge", 0.1236, 0.3736, 0.2236], ["Si", 0.3764, 0.1264, 0.2236], ["Ge", 0.1236, 0.8736, 0.2236], ["Si", 0.3764, 0.6264, 0.2236], ["Ge", 0.6236, 0.3736, 0.2236], ["Si", 0.8764, 0.1264, 0.2236], ["Ge", 0.6236, 0.8736, 0.2236], ["Si", 0.8764, 0.6264, 0.2236], ["Si", 0.9986, 0.2486, 0.1781], ["Ge", 0.2514, 0.0014, 0.1781], ["Si", 0.9986, 0.7486, 0.1781], ["Ge", 0.2514, 0.5014, 0.1781], ["Si", 0.4986, 0.2486, 0.1781], ["Ge", 0.7514, 0.0014, 0.1781], ["Si", 0.4986, 0.7486, 0.1781], ["Ge", 0.7514, 0.5014, 0.1781], ["Si", 0.1236, 0.1264, 0.1336], ["Si", 0.3764, 0.3736, 0.1336], ["Si", 0.1236, 0.6264, 0.1336], ["Si", 0.3764, 0.8736, 0.1336], ["Si", 0.6236, 0.1264, 0.1336], ["Si", 0.8764, 0.3736, 0.1336], ["Si", 0.6236, 0.6264, 0.1336], ["Si", 0.8764, 0.8736, 0.1336], ["Si", 0.0029, 0.9994, 0.0879], ["Si", 0.254, 0.2469, 0.0909], ["Si", 0.9978, 0.4996, 0.0885], ["Si", 0.2509, 0.7513, 0.0881], ["Si", 0.499, 0.998, 0.0874], ["Si", 0.7529, 0.2469, 0.0903], ["Si", 0.4967, 0.5048, 0.0911], ["Si", 0.7512, 0.7442, 0.0916], ["Ge", 0.1278, 0.3695, 0.0466], ["Si", 0.3695, 0.1233, 0.0428], ["Ge", 0.1216, 0.8663, 0.0397], ["Si", 0.3809, 0.6318, 0.0444], ["Ge", 0.6149, 0.3671, 0.0499], ["Si", 0.8846, 0.1345, 0.0442], ["Ge", 0.6218, 0.8567, 0.045], ["Si", 0.8636, 0.6183, 0.0443], ["Si", 0.0341, 0.2318, 0.9985], ["Ge", 0.2358, 0.0129, 0.9927], ["Si", 0.9599, 0.763, 0.0012], ["Ge", 0.2571, 0.4994, 0.0018], ["Si", 0.4676, 0.2779, 0.0043], ["Ge", 0.7662, 0.9844, 0.0072], ["Si", 0.5286, 0.7119, 0.9955], ["Ge", 0.726, 0.487, 0.998], ["O", 0.2589, 0.7182, 0.8832], ["Zr", 0.5251, 0.5798, 0.5858], ["O", 0.1103, 0.116, 0.9782], ["O", 0.7134, 0.0333, 0.9546], ["O", 0.8686, 0.1725, 0.905], ["Zr", 0.4949, 0.8502, 0.7961], ["O", 0.0035, 0.3262, 0.961], ["Y", 0.9149, 0.9741, 0.9105], ["O", 0.9175, 0.2054, 0.5962], ["O", 0.0217, 0.2899, 0.6864], ["Y", 0.7314, 0.3252, 0.6096], ["O", 0.0883, 0.5086, 0.8728], ["O", 0.1871, 0.8737, 0.8158], ["O", 0.8419, 0.4581, 0.6483], ["Y", 0.8523, 0.6438, 0.6198], ["Y", 0.0319, 0.3891, 0.6228], ["Zr", 0.5836, 0.1917, 0.8269], ["O", 0.4992, 0.7927, 0.9542], ["O", 0.9421, 0.4624, 0.4841], ["Y", 0.873, 0.4858, 0.7163], ["O", 0.96, 0.7026, 0.8574], ["O", 0.1049, 0.9385, 0.7421], ["O", 0.4095, 0.2039, 0.5939], ["Zr", 0.7152, 0.7142, 0.7414], ["O", 0.2604, 0.7854, 0.4942], ["O", 0.3769, 0.4702, 0.5918], ["Y", 0.6622, 0.5018, 0.8266], ["Zr", 0.0903, 0.142, 0.7078], ["Y", 0.2283, 0.4744, 0.7374], ["O", 0.379, 0.7091, 0.7937], ["Zr", 0.3989, 0.8589, 0.5271], ["O", 0.3796, 0.3884, 0.9842], ["O", 0.6896, 0.1182, 0.6099], ["O", 0.1578, 0.6234, 0.7881], ["Y", 0.2471, 0.0089, 0.6296], ["O", 0.2663, 0.1529, 0.6797], ["O", 0.5782, 0.1766, 0.7244], ["O", 0.7699, 0.3007, 0.4916], ["O", 0.5754, 0.36, 0.7931], ["O", 0.4629, 0.6981, 0.5454], ["O", 0.8536, 0.8737, 0.5945], ["O", 0.6728, 0.5356, 0.7396], ["O", 0.9828, 0.6784, 0.9597], ["O", 0.8311, 0.698, 0.6891], ["O", 0.8575, 0.8843, 0.4679], ["O", 0.6535, 0.7423, 0.8076], ["Zr", 0.0025, 0.5587, 0.8155], ["Zr", 0.2561, 0.2577, 0.8348], ["Y", 0.9708, 0.3443, 0.8944], ["O", 0.7603, 0.864, 0.883], ["O", 0.4404, 0.8953, 0.8577], ["O", 0.6259, 0.1244, 0.461], ["Zr", 0.2558, 0.9084, 0.8824], ["O", 0.6309, 0.3313, 0.8765], ["Y", 0.9832, 0.2731, 0.5231], ["O", 0.8241, 0.872, 0.7598], ["O", 0.0358, 0.5961, 0.6151], ["O", 0.9762, 0.0813, 0.4963], ["O", 0.8673, 0.4236, 0.5628], ["O", 0.2656, 0.4096, 0.8004], ["O", 0.7882, 0.3201, 0.7373], ["O", 0.8611, 0.6403, 0.7827], ["Y", 0.7393, 0.8276, 0.5389], ["Zr", 0.2209, 0.781, 0.7571], ["O", 0.3262, 0.6662, 0.7101], ["O", 0.5182, 0.6809, 0.6411], ["Zr", 0.8378, 0.811, 0.827], ["O", 0.6254, 0.4288, 0.5639], ["O", 0.3993, 0.3602, 0.7208], ["O", 0.5824, 0.017, 0.7903], ["O", 0.0493, 0.0173, 0.6545], ["Y", 0.3763, 0.3395, 0.6499], ["O", 0.0135, 0.4308, 0.7634], ["Zr", 0.4375, 0.7982, 0.681], ["O", 0.4604, 0.9782, 0.6522], ["Zr", 0.6992, 0.2151, 0.9248], ["O", 0.8823, 0.8825, 0.9819], ["O", 0.7607, 0.1794, 0.8073], ["O", 0.4558, 0.9592, 0.4786], ["Zr", 0.589, 0.36, 0.7252], ["O", 0.8625, 0.425, 0.8359], ["O", 0.9421, 0.9628, 0.8369], ["Y", 0.7396, 0.068, 0.7457], ["O", 0.7483, 0.3955, 0.9503], ["O", 0.5738, 0.8149, 0.7268], ["O", 0.1389, 0.3221, 0.5691], ["O", 0.2062, 0.4503, 0.665], ["O", 0.6025, 0.5886, 0.9781], ["O", 0.5991, 0.1041, 0.8844], ["Zr", 0.9066, 0.2797, 0.7904], ["O", 0.0882, 0.866, 0.9105], ["Y", 0.4855, 0.4223, 0.9176], ["Zr", 0.8654, 0.0433, 0.6218], ["O", 0.7157, 0.6468, 0.5683], ["O", 0.5804, 0.5077, 0.4852], ["O", 0.2025, 0.2446, 0.4903], ["O", 0.5385, 0.2437, 0.9597], ["O", 0.2025, 0.0759, 0.8561], ["O", 0.3038, 0.9792, 0.9421], ["O", 0.0913, 0.71, 0.7079], ["O", 0.5777, 0.9251, 0.5557], ["Y", 0.9587, 0.8616, 0.7039], ["O", 0.2747, 0.8262, 0.6465], ["O", 0.0499, 0.249, 0.8346], ["O", 0.3421, 0.9785, 0.5698], ["O", 0.8207, 0.0103, 0.6823], ["O", 0.3652, 0.9099, 0.7437], ["O", 0.4053, 0.1777, 0.8093], ["Zr", 0.1012, 0.6689, 0.9108], ["O", 0.3768, 0.3804, 0.4669], ["O", 0.5785, 0.3728, 0.6576], ["O", 0.1206, 0.6172, 0.461], ["O", 0.5084, 0.5518, 0.8658], ["O", 0.195, 0.1602, 0.7656], ["O", 0.7614, 0.6828, 0.487], ["Y", 0.3167, 0.3256, 0.5441], ["Zr", 0.5204, 0.0523, 0.5981], ["Y", 0.3901, 0.1166, 0.7406], ["O", 0.2136, 0.5651, 0.9526], ["Y", 0.3212, 0.5695, 0.8411], ["O", 0.9562, 0.1216, 0.7579], ["Zr", 0.0909, 0.0289, 0.8041], ["Y", 0.581, 0.9168, 0.9088], ["O", 0.3323, 0.3556, 0.8815], ["Zr", 0.752, 0.4909, 0.5168], ["Y", 0.1934, 0.6475, 0.6507]]}, "definitions": "The barrier for holes is the channel's valence edge less the insulator's, and that for electrons is the insulator's conduction edge less the channel's. By our own rule, the glass's valence edge passes over one filled level for every 20 anions, which in oxides usually puts it 0.2 to 0.7 eV under the highest, and with nitrogen can put it further. Its conduction edge passes over up to as many empty levels that are spread over fewer than ten atoms.", "run_times": ["r²SCAN and HSE06 on the channel's crystal in our DFT code (8 atoms): 120 s on 16 vCPUs (Intel Xeon).", "melt, quench and vibrations of the glass with PET-MAD, 6 runs (99 atoms): 1,968 to 2,516 s each on 4 vCPUs (AMD EPYC).", "r²SCAN relaxation of the glass in our DFT code, 6 runs (99 atoms): 97 to 996 s each on 16 vCPUs (AMD EPYC, Intel Xeon).", "levels of the glass in our DFT code, once with HSE06 and twice with dielectric-dependent PBE0, 6 runs (99 atoms): 216 to 471 s each on 16 vCPUs (AMD EPYC, Intel Xeon).", "melt and quench of the insulator on the channel with PET-MAD, 10 runs (214 atoms): 578 to 1,156 s each on 16 vCPUs (AMD EPYC, Intel Xeon).", "r²SCAN relaxation of the stack in our DFT code, 10 runs (214 atoms): 105 to 393 s each on 16 vCPUs (AMD EPYC, Intel Xeon)."]}